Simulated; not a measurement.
{"formula": "TaVBr6", "space_group": "P-31m", "property": "orbital make-up of the electronic states", "method": {"name": "r²SCAN+U+rVV10 (U = 1 eV on V), with Löwdin's projections of the states", "program": "our DFT code", "known_error": "In our tests on eleven compounds of Cr to Ni, VASP's U, which acts on other orbitals than our DFT code's, gave the d states 1 to 9 points more of the valence edge, in one made the lowest empty state another band's, and moved the d states' centre up by up to 0.4 eV and the anion's p down by up to 0.6 in the five where those were compared, while another choice of orbitals often changes a share by 10 to 60% of itself."}, "notes": ["Our DFT code projects the states on free atoms' orbitals, made orthogonal by Löwdin's method, and our own script averages over energy, so counts and shares are approximate.", "A shell's centre is the mean energy of the middle 80% of its filled states, over all its element's atoms, and its marks are the means around their 10% and 90% points. Its count includes its share of the bonds, so a formally empty shell has one too.", "Energies are from the valence-band top, and states are counted down to −17 eV. A shell may have gaps between its marks, so its centre is a mean and needn't be a level. Weight in a distant band can pull a mark far out, and the centre too.", "The U lowers the filled states of the shell that it acts on and raises the empty ones, so these figures depend on its size.", "The shares of the highest filled and the lowest empty state are means over any states that are degenerate with them. Those within 0.3 eV can differ, since a flatter band nearby can outweigh that state.", "The rest of the states lies in shells that aren't named, such as most elements' outer s, or in no orbital, as between the atoms. Most metals' empty p shells aren't projected on, so their neighbours' counts and shares take in part of that weight.", "These states are calculated without spin–orbit coupling, which would split Br 4p and Ta 5d.", "The remaining notes are on the crystal's structure and ground state.", "The magnetic orders were compared without spin–orbit coupling, which is strong on Ta, and can change which is lowest.", "r²SCAN+U+rVV10 can choose the wrong magnetic order, or give one to a crystal that really has none."], "caution": "The crystal's structure or ground state is in some doubt; see the notes after the results.", "values": {"filled_shells": {"Ta 5d": {"electrons_per_atom": 3.6, "centre_eV": null, "lower_mark_eV": null, "upper_mark_eV": -0.6}, "V 3d": {"electrons_per_atom": 3.7, "centre_eV": -1.94, "lower_mark_eV": -4.8, "upper_mark_eV": -1.0}, "Br 4p": {"electrons_per_atom": 5.3, "centre_eV": -4.03, "lower_mark_eV": -5.7, "upper_mark_eV": -2.6}}, "shares_within_0.3_eV_of_the_valence_band_top_percent": {"Ta 5d": 63, "Br 4p": 33, "V 3d": 3, "the rest": 2}, "shares_within_0.3_eV_of_the_conduction_band_bottom_percent": {"Ta 5d": 74, "Br 4p": 22, "V 3d": 1, "the rest": 3}, "shares_of_the_highest_filled_state_percent": {"Ta 5d": 65, "Br 4p": 34, "the rest": 1}, "shares_of_the_lowest_empty_state_percent": {"Ta 5d": 77, "Br 4p": 20, "the rest": 3}}, "structure": {"cell": {"a": 6.595, "c": 6.094}, "sites": [["Ta", "1a", 0, 0, 0], ["V", "1b", 0, 0, 0.5], ["Br", "6k", 0.318, 0, 0.2429]], "relaxed_in": "r²SCAN+U+rVV10 (U = 1 eV on V)", "starting_structure": "a calculated one, made by putting other elements into a structure from the Materials Project or the Crystallography Open Database and relaxing it with the learned potential PET-OMat"}, "ground_state": {"method": "r²SCAN+U+rVV10", "program": "our DFT code", "energy_above_hull_meV_per_atom": 39, "magnetic_order": "antiferromagnetic", "kind_of_order_is_decided_in_this_method": false}, "notes_on_the_results": {"notes": ["Part of Ta 5d lies far down, among the s bands, which pull its lower mark down to −10.5 eV, and can pull its centre too, which comes out at −4.41 eV, so neither is given as a value.", "The remaining notes are on the crystal's structure and ground state.", "The magnetic order is undecided, since the lowest states are too close to rank with confidence.", "The electrons with a U may settle in several states, and this is the lowest that a search found in this cell.", "The crystal has moments on Ta, which has no U, and in our tests on such compounds the gap in r²SCAN+U+rVV10 was typically a third of HSE06's."]}, "run_times": {"this_property": ["Our DFT code, r²SCAN+U+rVV10 single point with density of states (16 atoms, 75 k-points, 405-point k-mesh for the density of states, spin-polarised): 89 s on 16 vCPUs (Intel Xeon)."]}}